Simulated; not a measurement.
{"formula": "Cr3SnN", "space_group": "P-4m2", "property": "phonon spectrum", "method": {"name": "harmonic phonons by finite displacements in r²SCAN", "program": "The DFT code for the forces and phonopy 4.13 for the interpolation, with our own scripts for the force constants and sums", "known_error": "In our tests on crystals that r²SCAN makes magnetic metals, the highest optical frequency at Γ, without any longitudinal shift, was typically 4% from the measured one and at worst 19% (12 crystals), but it gave a stable ferromagnet (hcp Co) a large imaginary mode in two programs."}, "notes": ["The force constants are from frozen waves at 7 distinct wavevectors, on a superlattice that is at least 11 Å across.", "The electrons are smeared by 0.15 eV, which weakens any anomaly that comes from the Fermi surface.", "The sums over the modes are given whether or not the crystal survives to each temperature, and leave out anharmonicity, thermal expansion, the electrons' part and the spins' part.", "The k-points can move a metal's low modes far: in our tests a denser mesh raised one by half in one metal, and made a large imaginary one real in another.", "An instability that the Fermi surface causes between the calculated wavevectors could be missed, as could a weak one to a uniform strain.", "The Debye temperature is that of a Debye spectrum with the same mean frequency, and can lie far from the usual one, which rests on the sound waves.", "The dispersion's lines are in the reciprocal axes of the conventional cell, and run from Γ up to the wave that doubles the primitive cell. A point with * is interpolated, which is least sure for the lowest branches, and can make a real mode imaginary.", "The values leave out spin–orbit coupling.", "The remaining notes are on the crystal's structure and ground state.", "A non-collinear magnetic order, of which none was calculated, may be lower.", "r²SCAN can give a metal moments that are too large, or that the real one lacks, and can choose the wrong order.", "r²SCAN's large moments on Cr made several metals' volumes over 5% too large in our tests.", "r²SCAN puts the magnetic metals Cr, Fe and Co too low in energy beside many of their compounds, so this crystal's energy above the hull may be too high."], "caution": "The crystal's structure or ground state is in some doubt; see the notes after the results.", "values": {"has_imaginary_modes": false, "highest_frequency_cm-1": 597, "optical_frequencies_at_gamma_cm-1": [121, 121, 154, 171, 176, 176, 223, 223, 232, 468, 468, 556], "frequencies_at_zone_boundary_cm-1": {"M": [34, 107, 107, 161, 161, 169, 169, 186, 186, 186, 234, 284, 524, 524, 549], "Z": [74, 74, 124, 136, 136, 163, 176, 176, 181, 187, 187, 291, 454, 454, 597], "X": [85, 91, 96, 98, 140, 142, 179, 190, 191, 212, 218, 261, 471, 528, 552], "R": [88, 93, 100, 104, 139, 169, 178, 183, 202, 226, 230, 318, 455, 507, 593], "A": [98, 98, 98, 140, 140, 150, 211, 218, 234, 241, 241, 333, 505, 505, 590]}, "dispersion_cm-1": {"(ζ, 0, 0)": {"ζ = 0": [0, 0, 0, 121, 121, 154, 171, 176, 176, 223, 223, 232, 468, 468, 556], "ζ = 1/8*": [25, 26, 51, 120, 130, 153, 167, 178, 180, 222, 223, 231, 468, 477, 555], "ζ = 1/4*": [50, 50, 86, 116, 145, 148, 166, 182, 185, 221, 222, 235, 469, 499, 554], "ζ = 3/8*": [72, 74, 101, 107, 141, 145, 176, 187, 188, 216, 219, 252, 470, 520, 553], "ζ = 1/2": [85, 91, 96, 98, 140, 142, 179, 190, 191, 212, 218, 261, 471, 528, 552]}, "(ζ, ζ, 0)": {"ζ = 0": [0, 0, 0, 121, 121, 154, 171, 176, 176, 223, 223, 232, 468, 468, 556], "ζ = 1/8*": [32, 45, 67, 129, 130, 153, 165, 177, 183, 220, 226, 229, 475, 480, 555], "ζ = 1/4*": [56, 77, 106, 141, 149, 157, 163, 174, 189, 210, 228, 243, 494, 504, 552], "ζ = 3/8*": [50, 100, 109, 144, 164, 164, 175, 179, 188, 192, 232, 271, 515, 520, 550], "ζ = 1/2": [34, 107, 107, 161, 161, 169, 169, 186, 186, 186, 234, 284, 524, 524, 549]}, "(0, 0, ζ)": {"ζ = 0": [0, 0, 0, 121, 121, 154, 171, 176, 176, 223, 223, 232, 468, 468, 556], "ζ = 1/8*": [27, 27, 57, 124, 124, 154, 173, 173, 178, 220, 220, 237, 465, 465, 565], "ζ = 1/4*": [51, 51, 97, 132, 132, 156, 167, 167, 185, 211, 211, 256, 459, 459, 582], "ζ = 3/8*": [68, 68, 118, 137, 137, 160, 167, 167, 184, 198, 198, 280, 455, 455, 594], "ζ = 1/2": [74, 74, 124, 136, 136, 163, 176, 176, 181, 187, 187, 291, 454, 454, 597]}}, "density_of_states": {"bin_width_cm-1": 40, "percent_of_modes": [0, 6, 15, 15, 20, 17, 3, 3, 0, 0, 0, 5, 7, 2, 5]}, "mean_frequency_cm-1": 235, "mean_frequency_by_element_cm-1": {"Cr": 188, "Sn": 123, "N": 489}, "debye_temperature_of_the_mean_frequency_K": 451, "widest_gap_cm-1": 121, "branch_groups": [{"branches": 12, "range_cm-1": [0, 333], "kinetic_energy_percent": {"Cr": 73, "Sn": 25}}, {"branches": 2, "range_cm-1": [454, 528], "kinetic_energy_percent": {"N": 92}}, {"branches": 1, "range_cm-1": [549, 597], "kinetic_energy_percent": {"N": 90, "Cr": 10}}], "zero_point_energy_meV_per_atom": 43.7, "vibrational_free_energy_meV_per_atom": {"50 K": 43, "100 K": 41, "200 K": 25, "298 K": 1, "600 K": -116, "1000 K": -328}, "vibrational_entropy_J_per_K_mol_atoms": {"50 K": 2.4, "100 K": 8.7, "200 K": 20.0, "298 K": 28.3, "600 K": 44.5, "1000 K": 56.9}, "isochoric_heat_capacity_J_per_K_mol_atoms": {"50 K": 5.4, "100 K": 12.9, "200 K": 19.4, "298 K": 21.9, "600 K": 24.1, "1000 K": 24.6}, "isochoric_specific_heat_at_298_K_J_per_g_K": 0.379, "mean_on_site_force_constant_N_per_m": {"Cr": 128, "Sn": 121, "N": 206}, "rms_displacement_along_one_axis_at_298_K_Å": {"Cr": 0.086, "Sn": 0.082, "N": 0.074}, "rms_displacement_along_one_axis_at_0_K_Å": {"Cr": 0.045, "Sn": 0.037, "N": 0.053}, "rms_displacement_by_axis_at_298_K_Å": {"Cr": {"c": 0.083, "perpendicular to c": 0.088}, "Sn": {"c": 0.085, "perpendicular to c": 0.08}, "N": {"c": 0.07, "perpendicular to c": 0.076}}}, "structure": {"cell": {"a": 4.145, "c": 4.035}, "sites": [["Cr", "1a", 0, 0, 0], ["Cr", "2g", 0, 0.5, 0.4602], ["Sn", "1b", 0.5, 0.5, 0], ["N", "1d", 0, 0, 0.5]], "relaxed_in": "r²SCAN", "starting_structure": "a calculated one from the Materials Project"}, "ground_state": {"method": "r²SCAN", "program": "dft", "energy_above_hull_meV_per_atom": 103, "magnetic_order": "antiferromagnetic", "kind_of_order_is_decided_in_this_method": false}, "notes_on_the_results": {"notes": ["The zone's boundary is listed only where a wave doubles the cell. The softest mode there has 63% of its kinetic energy on Cr and 37% on Sn. Cr moves furthest.", "The forces are those of its calculated antiferromagnetic order at 0 K.", "The remaining notes are on the crystal's structure and ground state.", "The crystal's relaxation began in space group Pm-3m with 5 atoms in the primitive cell, and didn't keep that symmetry.", "The magnetic order is undecided, since the lowest states are too close to rank with confidence."]}, "run_times": {"this_property": ["r²SCAN single point, 35 runs (spin-polarised): from 21 s (10 atoms, 864 k-points) to 4.4 min (40 atoms, 216 k-points) on 16 vCPUs, summing to 65 min.", "phonopy, phonon spectrum and thermal properties from given force constants (5 atoms): 1 s on 4 vCPUs (AMD EPYC).", "phonopy, phonon density of states from given force constants (5 atoms): 1 s on 4 vCPUs (AMD EPYC).", "phonopy, phonon dispersion from given force constants (5 atoms): 2 s on 4 vCPUs (AMD EPYC).", "Together these used 17 vCPU-hours."]}}